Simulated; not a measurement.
{"material": "BaTiO₃/Sr₀.₅Pb₀.₅Sn₀.₂₅Ti₀.₇₅O₃ on SrTiO₃(001)", "family": "junctions of perovskite oxides", "design": {"substrate": "SrTiO3", "face": "001", "first": "BaTiO3", "second": "Sr0.5Pb0.5Sn0.25Ti0.75O3"}, "junction": "BaTiO₃/Sr₀.₅Pb₀.₅Sn₀.₂₅Ti₀.₇₅O₃ on SrTiO₃(001)", "structure": "perovskite", "substrate": "SrTiO₃", "face": "(001)", "method": {"program": "dft", "version": "0.2.0 for most permittivities and relaxations of superlattices", "settings": "PAW at 520 eV. Each layer is relaxed in r²SCAN as a strained bulk crystal. Its band edges are those of a dielectric-dependent hybrid, which is PBE0 with its share of exact exchange set once to the inverse of the layer's electronic permittivity in r²SCAN. r²SCAN adds the shifts from a finer k-mesh and from spin–orbit coupling. The potentials at the atoms of an r²SCAN superlattice line up the two layers, whose middles are held while the interfaces relax, and the barriers are the mean of its two interfaces'."}, "check_against_measurements": {"summary": "The barrier for holes was compared with five measured junctions (Schafranek et al., 2011; Treske et al., 2015; Baniecki et al., 2017; Kim et al., 2019; Hoffmann et al., 2026), which are too few for a verdict. Two of the five are photoemission values that their authors think 0.3 and 0.4 eV too small, and two more junctions were left out since laboratories disagree. Its mean error was 0.58 eV in a value, more than the measured values' mean size of 0.34 eV, and 0.43 eV in a change between two junctions, which beats predicting no change (0.73 eV) only through one of the five. Two barriers calculated as 1.1 eV were measured as 0.16 and 0.30 eV, and one calculated as −0.54 eV as 0.15 eV. HSE06, which hadn't been chosen beforehand, did better on the same five, with 0.37 eV in a value and 0.16 eV in a change. The barrier for electrons did worse than predicting no change, with a mean error of 1.2 eV on six junctions, whose values were derived from valence offsets and gaps, or from tunnelling fits that their authors call underestimates (Kim et al., 2017 and 2019; Cho et al., 2021). Alloys and the gaps are unchecked.", "properties": {"barrier for holes": {"bar": "missed, with too few cases, an error in a change of 0.43 eV, against a bar of 0.35 and 0.73 for predicting no change, and an error in a value of 0.58 eV, against a bar of 0.17", "least_change_taken_as_resolved": "0.75 eV"}}, "failed": {"barrier for electrons": "an error in a change of 0.83 eV, against a bar of 0.13 and 0.27 for predicting no change"}}, "warnings": "An alloy is one small ordered cell, the interfaces are undoped, and the atoms don't vibrate. Whether a layer could be grown, or would relax its strain, separate or take another structure, is untested. Each bulk layer keeps a centre of inversion, so a ferroelectric is calculated unpolarised. The superlattice's free planes can polarise. In five junctions with a titanate, barring their moves in the plane changed the r²SCAN line-up by up to 0.05 eV. Relaxed in the DFT code's r²SCAN, eleven alloys' lattice constants lay from 0.1% below to 0.8% above the interpolated ones, so an alloy's strains can be out by that much. Two B cations in equal amounts are in rock-salt order, whose gap may be far from a random alloy's. The layers share an AO plane at one interface and a BO₂ plane at the other, and the barriers are the mean of the two. Those planes leave no charge even where the cations' valences differ, so any electron gas is left out.", "definitions": "The barrier for electrons is the second layer's conduction edge less the first's, and that for holes is the first's valence edge less the second's. Of the four methods, the last is the result, and the only one that the check against measurements speaks of. The substrate only sets the lattice in the plane. Strain is positive under tension, against a lattice that in an alloy is interpolated linearly between calculated ones.", "barriers_from_the_first_layer_into_the_second_eV": {"r²SCAN": {"electrons": -0.032, "holes": -0.291}, "HSE06": {"electrons": 0.014, "holes": -0.583}, "dielectric-dependent hybrid": {"electrons": 0.012, "holes": -0.484}, "that hybrid with spin–orbit coupling": {"electrons": 0.009, "holes": -0.493}}, "calculated_alignment": "between straddling and staggered, as one barrier is under 0.1 eV", "layers": [{"material": "BaTiO₃", "is_an_ordered_model_of_an_alloy": false, "strains_along_the_cell_vectors_in_the_plane_percent": [-2.21, -2.21], "principal_strains_in_the_plane_percent": [-2.21, -2.21], "strain_along_the_growth_percent": 1.7, "mean_bonds_A": {"Ti–O": 1.979}, "mean_B_O_B_angles_degrees": {"in the plane": 180.0, "across the plane": 180.0}, "electronic_permittivity_r2scan": 6.0, "share_of_exact_exchange": 0.167, "orbitals_of_the_edges_r2scan": {"valence": {"O 2p": 1.0}, "conduction": {"Ti 3d": 1.0}}, "gap_eV": {"r²SCAN": 2.156, "HSE06": 3.223, "dielectric-dependent hybrid": 3.214, "that hybrid with spin–orbit coupling": 3.203}, "structure_before_relaxing_A": {"symbols": ["O", "O", "O", "O", "O", "O", "O", "O", "O", "O", "O", "O", "Ti", "Ti", "Ti", "Ti", "Ba", "Ba", "Ba", "Ba"], "cell": [[5.524, 0.0, 0.0], [0.0, 5.524, 0.0], [0.0, 0.0, 8.095968]], "positions": [[1.2429, 1.5191, -0.202422], [4.0049, 1.2429, 0.202422], [1.5191, 4.2811, -0.202422], [4.2811, 4.0049, 0.202422], [0.276169, 0.0, 2.023992], [2.485831, 2.762, 2.023992], [1.2429, 1.5191, 4.250406], [4.0049, 1.2429, 3.845562], [1.5191, 4.2811, 4.250406], [4.2811, 4.0049, 3.845562], [-0.276169, 0.0, 6.071976], [3.038169, 2.762, 6.071976], [0.0, 0.0, 0.0], [2.762, 2.762, 0.0], [0.0, 0.0, 4.047984], [2.762, 2.762, 4.047984], [2.762, 0.0, 2.023992], [0.0, 2.762, 2.023992], [2.762, 0.0, 6.071976], [0.0, 2.762, 6.071976]]}, "structure_after_relaxing_A": {"symbols": ["O", "O", "O", "O", "O", "O", "O", "O", "O", "O", "O", "O", "Ti", "Ti", "Ti", "Ti", "Ba", "Ba", "Ba", "Ba"], "cell": [[5.524, 0.0, 0.0], [0.0, 5.524, 0.0], [0.0, 0.0, 8.123792]], "positions": [[1.380992, 1.381013, 8.123798], [4.142992, 1.380987, -5e-06], [1.381008, 4.143013, 8.123798], [4.143008, 4.142987, -5e-06], [5e-06, 1.4e-05, 2.030948], [2.761995, 2.762014, 2.030948], [1.380992, 1.381013, 4.061891], [4.142992, 1.380987, 4.061901], [1.381008, 4.143013, 4.061891], [4.143008, 4.142987, 4.061901], [5.523995, -1.4e-05, 6.092844], [2.762005, 2.761986, 6.092844], [0.0, 0.0, 0.0], [2.762, 2.762, 0.0], [0.0, 0.0, 4.061896], [2.762, 2.762, 4.061896], [2.76201, 2.3e-05, 2.030948], [-1e-05, 2.762023, 2.030948], [2.76199, -2.3e-05, 6.092844], [1e-05, 2.761977, 6.092844]]}}, {"material": "Sr₀.₅Pb₀.₅Sn₀.₂₅Ti₀.₇₅O₃", "is_an_ordered_model_of_an_alloy": true, "strains_along_the_cell_vectors_in_the_plane_percent": [-1.23, -1.23], "principal_strains_in_the_plane_percent": [-1.23, -1.23], "strain_along_the_growth_percent": 1.43, "mean_bonds_A": {"Sn–O": 2.041, "Ti–O": 1.963}, "mean_B_O_B_angles_degrees": {"in the plane": 166.4, "across the plane": 179.7}, "electronic_permittivity_r2scan": 5.93, "share_of_exact_exchange": 0.169, "orbitals_of_the_edges_r2scan": {"valence": {"O 2p": 0.725, "Pb 6s": 0.269}, "conduction": {"Ti 3d": 0.999}}, "gap_eV": {"r²SCAN": 1.834, "HSE06": 2.653, "dielectric-dependent hybrid": 2.742, "that hybrid with spin–orbit coupling": 2.719}, "structure_before_relaxing_A": {"symbols": ["O", "O", "O", "O", "O", "O", "O", "O", "O", "O", "O", "O", "Sn", "Ti", "Ti", "Ti", "Sr", "Pb", "Sr", "Pb"], "cell": [[5.524, 0.0, 0.0], [0.0, 5.524, 0.0], [0.0, 0.0, 7.969135]], "positions": [[1.2429, 1.5191, -0.199221], [4.0049, 1.2429, 0.199221], [1.5191, 4.2811, -0.199221], [4.2811, 4.0049, 0.199221], [0.276211, 0.0, 1.992284], [2.485789, 2.762, 1.992284], [1.2429, 1.5191, 4.183788], [4.0049, 1.2429, 3.785347], [1.5191, 4.2811, 4.183788], [4.2811, 4.0049, 3.785347], [-0.276211, 0.0, 5.976851], [3.038211, 2.762, 5.976851], [0.0, 0.0, 0.0], [2.762, 2.762, 0.0], [0.0, 0.0, 3.984567], [2.762, 2.762, 3.984567], [2.762, 0.0, 1.992284], [0.0, 2.762, 1.992284], [2.762, 0.0, 5.976851], [0.0, 2.762, 5.976851]]}, "structure_after_relaxing_A": {"symbols": ["O", "O", "O", "O", "O", "O", "O", "O", "O", "O", "O", "O", "Sn", "Ti", "Ti", "Ti", "Sr", "Pb", "Sr", "Pb"], "cell": [[5.524, 0.0, 0.0], [0.0, 5.524, 0.0], [-0.00017, -0.000725, 8.022975]], "positions": [[1.1781, 1.652246, 8.019956], [3.85123, 1.158081, 0.00262], [1.672601, 4.365194, 8.020355], [4.34573, 3.871029, 0.003019], [0.004249, -0.000276, 2.057498], [2.757179, 2.762046, 2.019124], [1.482747, 1.280006, 4.014024], [4.208995, 1.447963, 4.008646], [1.314835, 4.075312, 4.014329], [4.041084, 4.243269, 4.00895], [5.519581, -0.000449, 5.965477], [2.766652, 2.761229, 6.003851], [0.0, 0.0, 0.0], [2.762, 2.762, 0.0], [-8.5e-05, -0.000363, 4.011487], [2.761915, 2.761637, 4.011487], [2.761984, -0.000535, 2.067459], [0.001937, 2.761611, 2.054458], [2.761847, -0.000191, 5.955516], [-0.002106, 2.761663, 5.968517]]}}], "superlattice": {"thicknesses_A": {"BaTiO₃": 22.3, "Sr₀.₅Pb₀.₅Sn₀.₂₅Ti₀.₇₅O₃": 26.1}, "atoms_held": [1, 3, 6, 8, 11, 14, 17, 20, 23, 26, 29, 31, 34, 36, 39, 42, 45, 48, 51, 53, 56, 59, 63, 66, 70, 73, 76, 79, 82, 85, 89, 92, 95, 98, 102, 105, 108, 111, 115, 118], "structure_before_relaxing_A": {"symbols": ["O", "O", "O", "O", "O", "O", "O", "O", "O", "O", "O", "O", "O", "O", "O", "O", "O", "O", "O", "O", "O", "O", "O", "O", "O", "O", "O", "O", "O", "O", "O", "O", "O", "Ti", "Ti", "Ti", "Ti", "Ti", "Ti", "Ti", "Ti", "Ti", "Ti", "Ti", "Ba", "Ba", "Ba", "Ba", "Ba", "Ba", "Ba", "Ba", "Ba", "Ba", "Ba", "O", "O", "O", "O", "O", "O", "O", "O", "O", "O", "O", "O", "O", "O", "O", "O", "O", "O", "O", "O", "O", "O", "O", "O", "O", "O", "O", "O", "O", "O", "O", "O", "O", "O", "O", "O", "O", "O", "O", "Sn", "Sn", "Sn", "Ti", "Ti", "Ti", "Ti", "Ti", "Ti", "Ti", "Ti", "Ti", "Ti", "Sr", "Sr", "Sr", "Pb", "Pb", "Pb", "Sr", "Sr", "Sr", "Sr", "Pb", "Pb", "Pb"], "cell": [[5.524, 0.0, 0.0], [0.0, 5.524, 0.0], [-0.000552, -0.002356, 48.415097]], "positions": [[1.380992, 1.381013, 6e-06], [1.380992, 1.381013, 8.123798], [1.380992, 1.381013, 16.24759], [4.142992, 1.380987, 8.123787], [4.142992, 1.380987, 16.247579], [1.381008, 4.143013, 6e-06], [1.381008, 4.143013, 8.123798], [1.381008, 4.143013, 16.24759], [4.143008, 4.142987, 8.123787], [4.143008, 4.142987, 16.247579], [5e-06, 1.4e-05, 2.030948], [5e-06, 1.4e-05, 10.15474], [5e-06, 1.4e-05, 18.278532], [2.761995, 2.762014, 2.030948], [2.761995, 2.762014, 10.15474], [2.761995, 2.762014, 18.278532], [1.380992, 1.381013, 4.061891], [1.380992, 1.381013, 12.185683], [1.380992, 1.381013, 20.309475], [4.142992, 1.380987, 4.061901], [4.142992, 1.380987, 12.185693], [4.142992, 1.380987, 20.309485], [1.381008, 4.143013, 4.061891], [1.381008, 4.143013, 12.185683], [1.381008, 4.143013, 20.309475], [4.143008, 4.142987, 4.061901], [4.143008, 4.142987, 12.185693], [4.143008, 4.142987, 20.309485], [-5e-06, -1.4e-05, 6.092844], [-5e-06, -1.4e-05, 14.216636], [2.762005, 2.761986, 6.092844], [2.762005, 2.761986, 14.216636], [2.762005, 2.761986, 22.340428], [0.0, 0.0, -0.0], [0.0, 0.0, 8.123792], [0.0, 0.0, 16.247584], [2.762, 2.762, 8.123792], [2.762, 2.762, 16.247584], [0.0, 0.0, 4.061896], [0.0, 0.0, 12.185688], [0.0, 0.0, 20.30948], [2.762, 2.762, 4.061896], [2.762, 2.762, 12.185688], [2.762, 2.762, 20.30948], [2.76201, 2.3e-05, 2.030948], [2.76201, 2.3e-05, 10.15474], [2.76201, 2.3e-05, 18.278532], [-1e-05, 2.762023, 2.030948], [-1e-05, 2.762023, 10.15474], [-1e-05, 2.762023, 18.278532], [2.76199, -2.3e-05, 6.092844], [2.76199, -2.3e-05, 14.216636], [1e-05, 2.761977, 6.092844], [1e-05, 2.761977, 14.216636], [1e-05, 2.761977, 22.340428], [1.178227, 1.65279, 24.343153], [1.178057, 1.652065, 32.366128], [1.177887, 1.65134, 40.389103], [3.851187, 1.1579, 24.348792], [3.851017, 1.157175, 32.371767], [3.850847, 1.15645, 40.394742], [3.85123, 1.158081, 0.00262], [1.672728, 4.365738, 24.343552], [1.672558, 4.365013, 32.366527], [1.672388, 4.364288, 40.389502], [4.345687, 3.870848, 24.349191], [4.345517, 3.870123, 32.372166], [4.345347, 3.869398, 40.395141], [4.34573, 3.871029, 0.003019], [0.004206, -0.000457, 26.40367], [0.004036, -0.001182, 34.426645], [0.003866, -0.001907, 42.44962], [2.757136, 2.761865, 26.365296], [2.756966, 2.76114, 34.388271], [2.756796, 2.760415, 42.411246], [1.482704, 1.279825, 28.360196], [1.482534, 1.2791, 36.383171], [1.482364, 1.278375, 44.406146], [4.208952, 1.447782, 28.354818], [4.208782, 1.447057, 36.377793], [4.208612, 1.446332, 44.400768], [1.314792, 4.075131, 28.360501], [1.314622, 4.074406, 36.383476], [1.314452, 4.073681, 44.406451], [4.041041, 4.243088, 28.355122], [4.040871, 4.242363, 36.378097], [4.040701, 4.241638, 44.401072], [5.519708, 9.5e-05, 22.288674], [5.519538, -0.00063, 30.311649], [5.519368, -0.001355, 38.334624], [5.519198, -0.00208, 46.357599], [2.766609, 2.761048, 30.350023], [2.766439, 2.760323, 38.372998], [2.766269, 2.759598, 46.395973], [-4.3e-05, -0.000181, 24.346172], [-0.000213, -0.000906, 32.369147], [-0.000383, -0.001631, 40.392122], [2.761957, 2.761819, 24.346172], [2.761787, 2.761094, 32.369147], [2.761617, 2.760369, 40.392122], [2.762, 2.762, 0.0], [-0.000128, -0.000544, 28.357659], [-0.000298, -0.001269, 36.380634], [-0.000468, -0.001994, 44.403609], [2.761872, 2.761456, 28.357659], [2.761702, 2.760731, 36.380634], [2.761532, 2.760006, 44.403609], [2.761941, -0.000716, 26.413631], [2.761771, -0.001441, 34.436606], [2.761601, 5.521834, 42.459581], [0.001894, 2.76143, 26.40063], [0.001724, 2.760705, 34.423605], [0.001554, 2.75998, 42.44658], [2.761974, 0.000353, 22.278713], [2.761804, -0.000372, 30.301688], [2.761634, -0.001097, 38.324663], [2.761464, -0.001822, 46.347638], [5.521851, 2.761482, 30.314689], [5.521681, 2.760757, 38.337664], [5.521511, 2.760032, 46.360639]]}, "structure_after_relaxing_A": {"symbols": ["O", "O", "O", "O", "O", "O", "O", "O", "O", "O", "O", "O", "O", "O", "O", "O", "O", "O", "O", "O", "O", "O", "O", "O", "O", "O", "O", "O", "O", "O", "O", "O", "O", "Ti", "Ti", "Ti", "Ti", "Ti", "Ti", "Ti", "Ti", "Ti", "Ti", "Ti", "Ba", "Ba", "Ba", "Ba", "Ba", "Ba", "Ba", "Ba", "Ba", "Ba", "Ba", "O", "O", "O", "O", "O", "O", "O", "O", "O", "O", "O", "O", "O", "O", "O", "O", "O", "O", "O", "O", "O", "O", "O", "O", "O", "O", "O", "O", "O", "O", "O", "O", "O", "O", "O", "O", "O", "O", "O", "Sn", "Sn", "Sn", "Ti", "Ti", "Ti", "Ti", "Ti", "Ti", "Ti", "Ti", "Ti", "Ti", "Sr", "Sr", "Sr", "Pb", "Pb", "Pb", "Sr", "Sr", "Sr", "Sr", "Pb", "Pb", "Pb"], "cell": [[5.524, 0.0, 0.0], [0.0, 5.524, 0.0], [-0.000552, -0.002356, 48.415097]], "positions": [[1.383807, 1.338944, -0.052187], [1.380992, 1.381013, 8.123798], [1.372306, 1.374565, 16.247087], [4.142992, 1.380987, 8.123787], [4.15013, 1.373361, 16.246702], [1.381281, 4.108332, -0.0664], [1.381008, 4.143013, 8.123798], [1.37369, 4.150317, 16.246579], [4.143008, 4.142987, 8.123787], [4.151373, 4.149035, 16.246891], [-0.00357, -0.008568, 1.947819], [5e-06, 1.4e-05, 10.15474], [-0.000216, -0.000924, 18.32186], [2.758228, 2.755141, 2.066578], [2.761995, 2.762014, 10.15474], [2.761867, 2.761696, 18.224366], [1.363332, 1.360037, 4.045014], [1.380992, 1.381013, 12.185683], [1.405837, 1.362818, 20.32541], [4.139666, 1.360971, 4.044566], [4.142992, 1.380987, 12.185693], [4.138029, 1.384018, 20.320875], [1.364868, 4.134123, 4.045486], [1.381008, 4.143013, 12.185683], [1.384565, 4.138449, 20.322128], [4.137047, 4.133165, 4.045517], [4.143008, 4.142987, 12.185693], [4.116864, 4.159553, 20.326725], [-0.001856, -0.001776, 6.064763], [-5e-06, -1.4e-05, 14.216636], [2.760124, 2.759221, 6.119504], [2.762005, 2.761986, 14.216636], [2.762009, 2.758993, 22.305571], [0.006136, 0.066082, 0.020585], [-0.0, 0.0, 8.123792], [0.000184, -0.000294, 16.198035], [2.762, 2.762, 8.123792], [2.762217, 2.761715, 16.289742], [0.012596, 0.020852, 4.109728], [0.0, -0.0, 12.185688], [0.00086, -0.000843, 20.258739], [2.77549, 2.783251, 3.991595], [2.762, 2.762, 12.185688], [2.76269, 2.760771, 20.391444], [2.763322, 0.004794, 2.00684], [2.76201, 2.3e-05, 10.15474], [2.762126, -0.000588, 18.274916], [0.001992, 2.775064, 2.001438], [-1e-05, 2.762023, 10.15474], [0.000136, 2.761381, 18.27567], [2.763505, 0.001826, 6.088667], [2.76199, -2.3e-05, 14.216636], [0.001115, 2.764778, 6.088384], [1e-05, 2.761977, 14.216636], [-0.000318, 2.761311, 22.297794], [1.246204, 1.589321, 24.421428], [1.178057, 1.652065, 32.366128], [1.19095, 1.643213, 40.387677], [3.894177, 1.202854, 24.340416], [3.851017, 1.157175, 32.371767], [3.850069, 1.155554, 40.397529], [4.114958, 1.330603, -0.053939], [1.628334, 4.31413, 24.333617], [1.672558, 4.365013, 32.366527], [1.673239, 4.358014, 40.382477], [4.284092, 3.926193, 24.41691], [4.345517, 3.870123, 32.372166], [4.347135, 3.864321, 40.378219], [4.128012, 4.105788, -0.061314], [0.006321, -0.076107, 26.416276], [0.004036, -0.001182, 34.426645], [0.000553, -0.112702, 42.457166], [2.767987, 2.753725, 26.380734], [2.756966, 2.76114, 34.388271], [2.754905, 2.76333, 42.417092], [1.487463, 1.232891, 28.367013], [1.482534, 1.2791, 36.383171], [1.481, 1.227387, 44.409857], [4.197572, 1.397794, 28.35971], [4.208782, 1.447057, 36.377793], [4.178995, 1.383421, 44.408176], [1.308208, 4.025069, 28.367737], [1.314622, 4.074406, 36.383476], [1.298071, 4.00968, 44.431403], [4.041536, 4.193113, 28.363046], [4.040871, 4.242363, 36.378097], [4.033931, 4.179718, 44.42418], [5.523499, 0.000354, 22.287362], [5.518845, -0.07384, 30.314716], [5.519368, -0.001355, 38.334624], [5.518509, -0.084871, 46.378281], [2.77099, 2.751599, 30.356336], [2.766439, 2.760323, 38.372998], [2.742493, 2.72811, 46.403445], [-0.00071, 0.004567, 24.34218], [-0.000213, -0.000906, 32.369147], [-0.000904, 0.005289, 40.405033], [2.755153, 2.760467, 24.421612], [2.761787, 2.761094, 32.369147], [2.758399, 2.761996, 40.366116], [2.771381, 2.803293, -0.128604], [0.004363, 0.072861, 28.354223], [-0.000298, -0.001269, 36.380634], [0.010042, 0.086271, 44.462658], [2.750648, 2.815145, 28.382574], [2.761702, 2.760731, 36.380634], [2.764797, 2.815513, 44.351978], [2.759487, 0.02322, 26.390619], [2.761771, -0.001441, 34.436606], [2.763225, 5.551595, 42.465217], [-0.028577, 2.841177, 26.417539], [0.001724, 2.760705, 34.423605], [-0.00585, 2.861361, 42.464527], [2.762276, -0.000559, 22.250319], [2.762377, 0.021607, 30.306516], [2.761634, -0.001097, 38.324663], [2.775708, 0.045852, 46.402292], [5.506112, 2.830659, 30.324097], [5.521681, 2.760757, 38.337664], [5.551042, 2.912343, 46.409248]]}}, "run_times": ["r²SCAN relaxation of a strained layer in the DFT code, 4 runs (20 atoms): 35 to 106 s each on 16 vCPUs (Intel Xeon).", "r²SCAN bands and permittivity of a strained layer in the DFT code, 2 runs (20 atoms): 29 to 262 s each on 16 vCPUs (AMD EPYC, Intel Xeon).", "r²SCAN, HSE06, dielectric-dependent hybrid and spin–orbit levels of a strained layer in the DFT code, 2 runs (20 atoms): 61 to 186 s each on 16 vCPUs (AMD EPYC).", "r²SCAN relaxation of the superlattice (120 atoms): 494 s on 16 vCPUs (AMD EPYC)."]}